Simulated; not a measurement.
{"formula": "LaY2Ag4Sn4", "space_group": "Immm", "property": "plasma frequency and Fermi velocity", "method": {"name": "r²SCAN", "program": "The DFT code and BoltzTraP2 26.3.1", "known_error": "In our tests on 28 metals, its plasma frequencies missed the measured ones by 13% in the median and were mostly too high, most of all in the magnets Fe and FeSn, at 1.7 and 2.6 times the measured."}, "notes": ["BoltzTraP2 interpolated the bands from 359 irreducible k-points. The sums over the Fermi surface are at 300 K, without spin–orbit coupling. The plasma frequency is Drude's, unscreened. All electrons are taken to have one mean free path λ, which isn't calculated. Correlations that make electrons heavier are left out."], "values": {"plasma_frequency_eV": 2.82, "rms_fermi_velocity_1e5_m_per_s": 5.86, "resistivity_times_mean_free_path_1e-16_ohm_m2": 38.7, "lowest_plasma_frequency_eV": 2.17, "highest_plasma_frequency_eV": 3.38, "resistivity_times_mean_free_path_along_best_axis_1e-16_ohm_m2": 30.0, "resistivity_times_mean_free_path_along_worst_axis_1e-16_ohm_m2": 58.1}, "structure": {"cell": {"a": 4.558, "b": 7.519, "c": 15.343}, "sites": [["La", "2a", 0, 0, 0], ["Y", "4j", 0.5, 0, 0.3718], ["Ag", "8l", 0, 0.305, 0.3293], ["Sn", "4h", 0, 0.1886, 0.5], ["Sn", "4i", 0, 0, 0.2196]], "relaxed_in": "r²SCAN", "starting_structure": "a calculated one from the Open Quantum Materials Database"}, "ground_state": {"method": "r²SCAN", "program": "dft", "energy_above_hull_meV_per_atom": 0, "magnetic_order": "none"}, "notes_on_the_results": {"notes": ["The plasma frequency is 3.38 eV along a, 2.78 along b and 2.17 along c, with a root mean square of 2.82. On their own k-mesh, these sums have 0.21 states per eV and atom at the Fermi level.", "The resistivity times λ is 30.0 × 10⁻¹⁶ Ω m² along a, 37.1 along b and 58.1 along c, with a harmonic mean of 38.7."]}, "run_times": {"this_property": ["r²SCAN single point with band energies, 5 runs (11 atoms, 200 k-points): from 12 s (bands at 60 k-points) to 24 s (bands at 320 k-points) on 16 vCPUs (AMD EPYC), summing to 92 s.", "BoltzTraP2, band interpolation and Boltzmann transport, 3 runs (11 atoms, 4 bands): from 3 s (60 irreducible k-points) to 4 s (359 irreducible k-points) on 4 vCPUs (AMD EPYC), summing to 11 s.", "Together these used 25 vCPU-minutes."]}}